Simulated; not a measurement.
{"formula": "CaMgAsI", "space_group": "R-3m", "property": "refractive index and optical absorption", "method": {"name": "r²SCAN+rVV10 by independent particles, moved to HSE06's gap, without excitons, local fields, phonons or spin–orbit coupling", "program": "dft", "known_error": "In our tests on 54 crystals with direct gaps over 1.2 eV, it missed the refractive index measured below the gap by 3% on average, while Abbe numbers were about a quarter too high, and absorption near the edge was often only half the measured."}, "notes": ["Local fields would lower the index and the absorption most for light polarised perpendicular to its layers. In our tests on four layered semiconductors, that index less the one within the layers was 0.2 to 0.6 too high, so a large birefringence may be half the real one, and a small one many times too small or of the wrong sign. If p, d or f levels of I form a band edge, spin–orbit coupling mixes them, which can brighten a weak or forbidden transition, though not one that parity forbids, and can shrink the spread between polarisations.", "The onsets share the error of HSE06's gap. In our tests on 150 semiconductors to which it gave 1 to 4 eV, HSE06 missed the measured gap by 0.3 eV on average, and was up to about 1 eV too narrow in ionic ones.", "Coordinates of k are in the reciprocal axes of the conventional cell.", "The remaining notes are on the crystal's structure and ground state.", "The gap in r²SCAN+rVV10 is typically 20 to 30% too narrow, by our tests.", "With spin–orbit coupling a gap in r²SCAN+rVV10 is usually too narrow, so it needn't be nearer the real one than the gap without."], "caution": "Some of these results are doubtful; see the notes after them.", "structure": {"cell": {"a": 4.362, "c": 42.595}, "sites": [["Ca", "6c", 0, 0, 0.0832], ["Mg", "6c", 0, 0, 0.3111], ["As", "6c", 0, 0, 0.3748], ["I", "6c", 0, 0, 0.2075]], "relaxed_in": "r²SCAN+rVV10", "starting_structure": "a calculated one from the Alexandria database"}, "values": {"refractive_index_at_long_wavelengths": 2.37, "electronic_permittivity": 5.61, "refractive_index_at_589_nm": 2.54, "refractive_index_at_589_nm_by_polarisation": {"across c": 2.55, "along c": 2.52}, "birefringence_at_long_wavelengths": 0.014, "birefringence_at_589_nm": 0.033, "abbe_number": null, "onset_of_direct_absorption_at_1_per_μm_eV": 3.44, "onset_above_band_gap_eV": 0.93, "onset_of_direct_absorption_at_10_per_μm_eV": 3.8, "direct_absorption_at_589_nm_per_μm": 0, "efficiency_of_an_ideal_solar_cell_0.5_μm_thick_by_direct_absorption_percent": 1.1}, "ground_state": {"method": "r²SCAN+rVV10", "program": "dft", "energy_above_hull_meV_per_atom": 5, "magnetic_order": "none"}, "notes_on_the_results": {"notes": ["Every transition is moved up by 0.36 eV, which makes the least direct gap 3.23 eV, as in HSE06. The band gap in HSE06 is 2.51 eV, and without phonons nothing is absorbed between the two.", "The transition across r²SCAN+rVV10's least direct gap, at the zone-boundary point k = (0, 0.5, 1), is forbidden or nearly so: its Kane energy 2|p|²/m is under 0.01 eV. The first transition at that point whose mean Kane energy is 1 eV or more lies 0.66 eV higher.", "Some polarisation reaches 1 per μm at 3.43 eV, and at 3.54 eV all of them do, a spread of 0.12 eV. By axis, it is first reached at 3.43 eV across c and 3.54 eV along c.", "Up to 10 eV, the mean ε₂, smoothed by 0.1 eV, has peaks of 10 at 4.2 eV and 11 at 5.5 eV.", "The mean index rises by 0.1454 from 656 to 486 nm, for an Abbe number of 10.6, which doesn't count, since with phonons the crystal would absorb some of that light across its indirect gap.", "Sunlight (AM1.5G) offers 6.1 mA/cm² above the band gap of 2.51 eV, of which a film 500 nm thick on a mirror, with no reflection at its front, absorbs 0.6 by direct transitions. With only the radiative loss of a perfect absorber with that gap, a film's efficiency would be 1.1%. With so indirect a gap a real film also absorbs with a phonon's help, as silicon does, and could be far more efficient.", "Spin–orbit coupling, which is left out, narrows the least direct gap by 0.10 eV, and may move the onsets by as much."]}, "run_times": {"this_property": ["HSE06 single point with band energies (8 atoms, 49 k-points, bands at 3 k-points): 40 s on 16 vCPUs (Intel Xeon).", "r²SCAN+rVV10 single point with independent-particle optics (8 atoms, 100 k-points, 104 bands, k·p interpolation between the k-points): 35 s on 4 vCPUs (AMD EPYC).", "r²SCAN+rVV10 single point with independent-particle optics (8 atoms, 100 k-points, 1 k-point for the optics, 28 empty bands): 16 s on 4 vCPUs (AMD EPYC).", "Together these used 14 vCPU-minutes."]}}